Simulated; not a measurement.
{"material": "amorphous Ba₀.₆Hf₀.₄O₁.₄ on 4H-SiC", "family": "amorphous insulators on GaN and silicon carbide", "design": {"channel": "4H-SiC", "host": "Ba", "guest": "Hf", "share": 0.4, "nitrogen": 0}, "what": "one periodic stack of amorphous Ba₀.₆Hf₀.₄O₁.₄ and 4H-SiC(0001), with two interfaces", "formula": "Ba21Hf14C120H24O61Si120", "method": "Quenched from the melt with the learned potential PET-MAD, and partly relaxed in r²SCAN with the channel's inner planes held. The barriers use this stack's line-up, HSE06 edges for the channel, and dielectric-dependent PBE0 edges for the vibrating glass. The channel is two mirrored halves, whose backs are capped with hydrogen and face each other across a gap.", "check_against_measurements": {"summary": "Barriers for holes were compared with 18 photoemission values from three groups, mostly of simple oxides on GaN. A change of insulator within one group's values was 0.63 eV off, against 1.03 eV for predicting no change, but among the metal oxides alone it was hardly better than predicting no change. Barriers for electrons failed the same check (1.6 eV off, no better than no change), and oxynitrides, the interface's own dipole and the other properties are unchecked.", "properties": {"barrier for holes": {"bar": "missed, with an error in a change of 0.63 eV, where 0.5 was allowed and predicting no change gives 1.03", "least_change_taken_as_resolved": "0.65 eV"}}, "failed": {"barrier for electrons": "an error in a change of 1.63 eV, against a bar of 0.50 and 1.60 for predicting no change"}}, "known_limit": "Against 12 measured cases on GaN and SiC, ten of this method's conduction edges were within about 0.8 eV, as often high as low. MgO's was about 3 eV too low, and that of an oxide of Al and Ti 1.5 eV too high. So a change in the barrier for electrons between insulators was no better than predicting none.", "caveats": ["By our own rule, a cell is partly crystallised if its cations' strongest Bragg peak is over half a perfect crystal's. Glassy ones have 0.15 to 0.4 of it, and some lie between.", "The hybrid's gaps of these glasses can miss those of real films by about 2 eV either way. Silica's is 9.9 eV against a measured 8.9 (Afanas'ev and Stesmans, 2000), and MgO's barriers on GaN are 2.3 eV for holes and 0.1 for electrons, against a measured 1.2 and 2.8 (Supardan and colleagues, 2019)."], "quench_ps": 13.8, "partly_crystallised": false, "strongest_bragg_peak_of_the_cations": 0.248, "barriers_ev": {"electrons": 0.267, "holes": 1.831}, "r2scan_gap_at_one_k_point_ev": 1.632, "largest_force_left_ev_angstrom": 0.088, "structure_from_learned_potential": {"lattice_angstrom": [[9.228, 5.328, 0.0], [-9.228, 5.328, 0.0], [0.0, 0.0, 47.949]], "sites_fractional": [["Si", 0.0031, 0.5056, 0.5737], ["Si", 0.1671, 0.839, 0.5731], ["Si", 0.9966, 0.9966, 0.5717], ["Si", 0.165, 0.3294, 0.5742], ["Si", 0.3335, 0.6701, 0.5738], ["Si", 0.3355, 0.1674, 0.5718], ["Si", 0.5002, 0.5007, 0.5606], ["Si", 0.6666, 0.8378, 0.5722], ["Si", 0.5018, 0.0038, 0.5723], ["Si", 0.6715, 0.3385, 0.572], ["Si", 0.8336, 0.6661, 0.5722], ["Si", 0.8338, 0.167, 0.5717], ["C", 0.1689, 0.6705, 0.5594], ["C", 0.3364, 0.0033, 0.5585], ["C", 0.1667, 0.1655, 0.5595], ["C", 0.3312, 0.4994, 0.5591], ["C", 0.5003, 0.8357, 0.5593], ["C", 0.5019, 0.3337, 0.5575], ["C", 0.6675, 0.6704, 0.5583], ["C", 0.8323, 1.0, 0.558], ["C", 0.6679, 0.1697, 0.5586], ["C", 0.8353, 0.5024, 0.5587], ["C", 0.9977, 0.832, 0.5583], ["C", 0.0025, 0.3354, 0.5598], ["Si", 0.167, 0.6678, 0.52], ["Si", 0.3335, 1.0, 0.5194], ["Si", 0.1659, 0.1659, 0.5197], ["Si", 0.331, 0.4997, 0.5186], ["Si", 0.4997, 0.8344, 0.5196], ["Si", 0.5003, 0.3318, 0.5179], ["Si", 0.6684, 0.6689, 0.5182], ["Si", 0.833, 0.0002, 0.5191], ["Si", 0.6671, 0.1672, 0.5194], ["Si", 0.8347, 0.5006, 0.5195], ["Si", 1.0, 0.8328, 0.5194], ["Si", 0.0004, 0.3336, 0.52], ["C", 0.1667, 0.5, 0.506], ["C", 0.3333, 0.8333, 0.506], ["C", 0.1667, 1.0, 0.506], ["C", 0.3333, 0.3333, 0.506], ["C", 0.5, 0.6667, 0.506], ["C", 0.5, 0.1667, 0.506], ["C", 0.6667, 0.5, 0.506], ["C", 0.8333, 0.8333, 0.506], ["C", 0.6667, 1.0, 0.506], ["C", 0.8333, 0.3333, 0.506], ["C", 0.0, 0.6667, 0.506], ["C", 0.0, 0.1667, 0.506], ["Si", 0.1667, 0.5, 0.4665], ["Si", 0.3333, 0.8333, 0.4665], ["Si", 0.1667, 1.0, 0.4665], ["Si", 0.3333, 0.3333, 0.4665], ["Si", 0.5, 0.6667, 0.4665], ["Si", 0.5, 0.1667, 0.4665], ["Si", 0.6667, 0.5, 0.4665], ["Si", 0.8333, 0.8333, 0.4665], ["Si", 0.6667, 1.0, 0.4665], ["Si", 0.8333, 0.3333, 0.4665], ["Si", 0.0, 0.6667, 0.4665], ["Si", 0.0, 0.1667, 0.4665], ["C", 0.1667, 0.6667, 0.4534], ["C", 0.3333, 0.0, 0.4534], ["C", 0.1667, 0.1667, 0.4534], ["C", 0.3333, 0.5, 0.4534], ["C", 0.5, 0.8333, 0.4534], ["C", 0.5, 0.3333, 0.4534], ["C", 0.6667, 0.6667, 0.4534], ["C", 0.8333, 0.0, 0.4534], ["C", 0.6667, 0.1667, 0.4534], ["C", 0.8333, 0.5, 0.4534], ["C", 0.0, 0.8333, 0.4534], ["C", 0.0, 0.3333, 0.4534], ["Si", 0.1667, 0.6667, 0.414], ["Si", 0.3333, 0.0, 0.414], ["Si", 0.1667, 0.1667, 0.414], ["Si", 0.3333, 0.5, 0.414], ["Si", 0.5, 0.8333, 0.414], ["Si", 0.5, 0.3333, 0.414], ["Si", 0.6667, 0.6667, 0.414], ["Si", 0.8333, 0.0, 0.414], ["Si", 0.6667, 0.1667, 0.414], ["Si", 0.8333, 0.5, 0.414], ["Si", 0.0, 0.8333, 0.414], ["Si", 0.0, 0.3333, 0.414], ["C", 1.0, 0.5, 0.401], ["C", 0.1667, 0.8333, 0.401], ["C", 0.0, 0.0, 0.401], ["C", 0.1667, 0.3333, 0.401], ["C", 0.3333, 0.6667, 0.401], ["C", 0.3333, 0.1667, 0.401], ["C", 0.5, 0.5, 0.401], ["C", 0.6667, 0.8333, 0.401], ["C", 0.5, 1.0, 0.401], ["C", 0.6667, 0.3333, 0.401], ["C", 0.8333, 0.6667, 0.401], ["C", 0.8333, 0.1667, 0.401], ["Si", 1.0, 0.5, 0.3615], ["Si", 0.1667, 0.8333, 0.3615], ["Si", 0.0, 0.0, 0.3615], ["Si", 0.1667, 0.3333, 0.3615], ["Si", 0.3333, 0.6667, 0.3615], ["Si", 0.3333, 0.1667, 0.3615], ["Si", 0.5, 0.5, 0.3615], ["Si", 0.6667, 0.8333, 0.3615], ["Si", 0.5, 1.0, 0.3615], ["Si", 0.6667, 0.3333, 0.3615], ["Si", 0.8333, 0.6667, 0.3615], ["Si", 0.8333, 0.1667, 0.3615], ["C", 0.1667, 0.6667, 0.3483], ["C", 0.3333, 0.0, 0.3483], ["C", 0.1667, 0.1667, 0.3483], ["C", 0.3333, 0.5, 0.3483], ["C", 0.5, 0.8333, 0.3483], ["C", 0.5, 0.3333, 0.3483], ["C", 0.6667, 0.6667, 0.3483], ["C", 0.8333, 0.0, 0.3483], ["C", 0.6667, 0.1667, 0.3483], ["C", 0.8333, 0.5, 0.3483], ["C", 0.0, 0.8333, 0.3483], ["C", 0.0, 0.3333, 0.3483], ["H", 0.1667, 0.6667, 0.326], ["H", 0.3333, 0.0, 0.326], ["H", 0.1667, 0.1667, 0.326], ["H", 0.3333, 0.5, 0.326], ["H", 0.5, 0.8333, 0.326], ["H", 0.5, 0.3333, 0.326], ["H", 0.6667, 0.6667, 0.326], ["H", 0.8333, 0.0, 0.326], ["H", 0.6667, 0.1667, 0.326], ["H", 0.8333, 0.5, 0.326], ["H", 0.0, 0.8333, 0.326], ["H", 0.0, 0.3333, 0.326], ["Si", 0.9981, 0.5012, 0.9975], ["Si", 0.1653, 0.8287, 0.9981], ["Si", 0.001, 0.9995, 0.9977], ["Si", 0.1699, 0.3344, 0.9994], ["Si", 0.3313, 0.6663, 0.0008], ["Si", 0.3326, 0.1641, 0.0], ["Si", 0.5001, 0.5028, 0.0018], ["Si", 0.6733, 0.8371, 1.0], ["Si", 0.4998, 0.9985, 0.9983], ["Si", 0.6637, 0.3332, 0.9992], ["Si", 0.8368, 0.6682, 0.0105], ["Si", 0.8346, 0.1684, 0.9961], ["C", 0.1643, 0.6649, 0.0129], ["C", 0.3328, 0.9972, 0.0121], ["C", 0.1662, 0.1651, 0.0126], ["C", 0.3338, 0.5015, 0.0139], ["C", 0.5029, 0.8337, 0.0126], ["C", 0.4984, 0.3336, 0.0134], ["C", 0.6687, 0.6692, 0.014], ["C", 0.8365, 0.0031, 0.012], ["C", 0.6668, 0.1666, 0.0115], ["C", 0.8323, 0.4983, 0.0137], ["C", 0.0033, 0.8358, 0.0135], ["C", 0.0003, 0.3345, 0.0112], ["Si", 0.1662, 0.6661, 0.0521], ["Si", 0.3336, 0.9993, 0.0518], ["Si", 0.1662, 0.1665, 0.052], ["Si", 0.3325, 0.4996, 0.0528], ["Si", 0.5007, 0.8343, 0.0522], ["Si", 0.499, 0.3324, 0.0525], ["Si", 0.666, 0.6674, 0.0539], ["Si", 0.8342, 0.0019, 0.0517], ["Si", 0.6665, 0.1661, 0.0514], ["Si", 0.8334, 0.4983, 0.0534], ["Si", 0.0021, 0.8353, 0.0533], ["Si", 0.0, 0.3334, 0.0513], ["C", 0.1667, 0.5, 0.0655], ["C", 0.3333, 0.8333, 0.0655], ["C", 0.1667, 1.0, 0.0655], ["C", 0.3333, 0.3333, 0.0655], ["C", 0.5, 0.6667, 0.0655], ["C", 0.5, 0.1667, 0.0655], ["C", 0.6667, 0.5, 0.0655], ["C", 0.8333, 0.8333, 0.0655], ["C", 0.6667, 1.0, 0.0655], ["C", 0.8333, 0.3333, 0.0655], ["C", 0.0, 0.6667, 0.0655], ["C", 0.0, 0.1667, 0.0655], ["Si", 0.1667, 0.5, 0.105], ["Si", 0.3333, 0.8333, 0.105], ["Si", 0.1667, 1.0, 0.105], ["Si", 0.3333, 0.3333, 0.105], ["Si", 0.5, 0.6667, 0.105], ["Si", 0.5, 0.1667, 0.105], ["Si", 0.6667, 0.5, 0.105], ["Si", 0.8333, 0.8333, 0.105], ["Si", 0.6667, 1.0, 0.105], ["Si", 0.8333, 0.3333, 0.105], ["Si", 0.0, 0.6667, 0.105], ["Si", 0.0, 0.1667, 0.105], ["C", 0.1667, 0.6667, 0.1182], ["C", 0.3333, 0.0, 0.1182], ["C", 0.1667, 0.1667, 0.1182], ["C", 0.3333, 0.5, 0.1182], ["C", 0.5, 0.8333, 0.1182], ["C", 0.5, 0.3333, 0.1182], ["C", 0.6667, 0.6667, 0.1182], ["C", 0.8333, 0.0, 0.1182], ["C", 0.6667, 0.1667, 0.1182], ["C", 0.8333, 0.5, 0.1182], ["C", 0.0, 0.8333, 0.1182], ["C", 0.0, 0.3333, 0.1182], ["Si", 0.1667, 0.6667, 0.1575], ["Si", 0.3333, 0.0, 0.1575], ["Si", 0.1667, 0.1667, 0.1575], ["Si", 0.3333, 0.5, 0.1575], ["Si", 0.5, 0.8333, 0.1575], ["Si", 0.5, 0.3333, 0.1575], ["Si", 0.6667, 0.6667, 0.1575], ["Si", 0.8333, 0.0, 0.1575], ["Si", 0.6667, 0.1667, 0.1575], ["Si", 0.8333, 0.5, 0.1575], ["Si", 0.0, 0.8333, 0.1575], ["Si", 0.0, 0.3333, 0.1575], ["C", 1.0, 0.5, 0.1705], ["C", 0.1667, 0.8333, 0.1705], ["C", 0.0, 0.0, 0.1705], ["C", 0.1667, 0.3333, 0.1705], ["C", 0.3333, 0.6667, 0.1705], ["C", 0.3333, 0.1667, 0.1705], ["C", 0.5, 0.5, 0.1705], ["C", 0.6667, 0.8333, 0.1705], ["C", 0.5, 1.0, 0.1705], ["C", 0.6667, 0.3333, 0.1705], ["C", 0.8333, 0.6667, 0.1705], ["C", 0.8333, 0.1667, 0.1705], ["Si", 1.0, 0.5, 0.21], ["Si", 0.1667, 0.8333, 0.21], ["Si", 0.0, 0.0, 0.21], ["Si", 0.1667, 0.3333, 0.21], ["Si", 0.3333, 0.6667, 0.21], ["Si", 0.3333, 0.1667, 0.21], ["Si", 0.5, 0.5, 0.21], ["Si", 0.6667, 0.8333, 0.21], ["Si", 0.5, 1.0, 0.21], ["Si", 0.6667, 0.3333, 0.21], ["Si", 0.8333, 0.6667, 0.21], ["Si", 0.8333, 0.1667, 0.21], ["C", 0.1667, 0.6667, 0.2232], ["C", 0.3333, 0.0, 0.2232], ["C", 0.1667, 0.1667, 0.2232], ["C", 0.3333, 0.5, 0.2232], ["C", 0.5, 0.8333, 0.2232], ["C", 0.5, 0.3333, 0.2232], ["C", 0.6667, 0.6667, 0.2232], ["C", 0.8333, 0.0, 0.2232], ["C", 0.6667, 0.1667, 0.2232], ["C", 0.8333, 0.5, 0.2232], ["C", 0.0, 0.8333, 0.2232], ["C", 0.0, 0.3333, 0.2232], ["H", 0.1667, 0.6667, 0.2455], ["H", 0.3333, 0.0, 0.2455], ["H", 0.1667, 0.1667, 0.2455], ["H", 0.3333, 0.5, 0.2455], ["H", 0.5, 0.8333, 0.2455], ["H", 0.5, 0.3333, 0.2455], ["H", 0.6667, 0.6667, 0.2455], ["H", 0.8333, 0.0, 0.2455], ["H", 0.6667, 0.1667, 0.2455], ["H", 0.8333, 0.5, 0.2455], ["H", 0.0, 0.8333, 0.2455], ["H", 0.0, 0.3333, 0.2455], ["O", 0.0548, 0.5656, 0.6821], ["O", 0.4322, 0.0614, 0.7285], ["Hf", 0.569, 0.7424, 0.6829], ["Ba", 0.237, 0.0085, 0.7667], ["O", 0.9751, 0.4257, 0.7394], ["O", 0.2385, 0.2906, 0.914], ["Ba", 0.3266, 0.4718, 0.8133], ["O", 0.6903, 0.1874, 0.6519], ["Hf", 0.9827, 0.3312, 0.848], ["O", 0.0005, 0.9842, 0.9646], ["O", 0.4622, 0.6491, 0.8561], ["O", 0.9567, 0.972, 0.8108], ["O", 0.8296, 0.9877, 0.6555], ["O", 0.437, 0.6549, 0.9152], ["Hf", 0.3778, 0.3456, 0.9442], ["Ba", 0.0373, 0.6854, 0.8588], ["Ba", 0.6423, 0.5614, 0.7484], ["O", 0.9351, 0.8775, 0.8675], ["Hf", 0.4251, 0.1825, 0.6973], ["O", 0.519, 0.8633, 0.6599], ["O", 0.545, 0.3907, 0.919], ["Ba", 0.4673, 0.8137, 0.7501], ["Ba", 0.212, 0.3841, 0.7265], ["O", 0.599, 0.3588, 0.7144], ["O", 0.1696, 0.8617, 0.6057], ["O", 0.1078, 0.2273, 0.8476], ["O", 0.9536, 0.2702, 0.8041], ["O", 0.002, 0.512, 0.6071], ["Ba", 0.4544, 0.5095, 0.626], ["Ba", 0.7009, 0.7887, 0.8323], ["O", 0.2244, 0.7313, 0.8936], ["O", 0.495, 0.9825, 0.9638], ["Ba", 0.1709, 0.1102, 0.6439], ["O", 0.5136, 0.0143, 0.607], ["Ba", 0.4227, 0.3848, 0.8744], ["O", 0.7104, 0.9727, 0.7784], ["O", 0.9783, 0.5066, 0.9644], ["Ba", 0.017, 0.533, 0.7888], ["O", 0.1947, 0.3432, 0.9658], ["Ba", 0.7687, 0.5988, 0.9445], ["O", 0.3721, 0.0505, 0.6622], ["Ba", 0.9469, 0.9344, 0.7073], ["Hf", 0.6762, 0.0071, 0.6345], ["O", 0.3611, 0.1866, 0.6055], ["O", 0.3865, 0.5521, 0.7648], ["Ba", 0.7737, 0.5081, 0.6711], ["O", 0.9298, 0.308, 0.8882], ["O", 0.5598, 0.2513, 0.855], ["Hf", 0.5186, 0.1893, 0.6331], ["O", 0.5016, 0.3295, 0.6583], ["O", 0.5964, 0.5116, 0.8222], ["Ba", 0.6852, 0.2187, 0.9229], ["Hf", 0.405, 0.0599, 0.8403], ["O", 0.8103, 0.6647, 0.6057], ["O", 0.4867, 0.1665, 0.8027], ["O", 0.2407, 0.1752, 0.7024], ["O", 0.3415, 0.6602, 0.607], ["O", 0.9905, 0.839, 0.6594], ["O", 0.2707, 0.0789, 0.8691], ["Ba", 0.9724, 0.1052, 0.9241], ["O", 0.9811, 0.985, 0.6054], ["O", 0.3329, 0.6724, 0.9666], ["Hf", 0.0381, 0.6125, 0.721], ["O", 0.8533, 0.4283, 0.8359], ["O", 0.6684, 0.8127, 0.7185], ["O", 0.6666, 0.3508, 0.9661], ["O", 0.3871, 0.576, 0.6914], ["O", 0.4614, 0.9178, 0.8501], ["O", 0.8902, 0.6699, 0.7207], ["Hf", 0.8476, 0.8252, 0.633], ["O", 0.6709, 0.8395, 0.6067], ["Hf", 0.6562, 0.3664, 0.8187], ["O", 0.1852, 0.7453, 0.7484], ["Ba", 0.2741, 0.9662, 0.9261], ["O", 0.1502, 0.82, 0.9651], ["Hf", 0.9165, 0.0894, 0.7851], ["O", 0.834, 0.1659, 0.9623], ["O", 0.3394, 0.169, 0.9655], ["O", 0.6758, 0.8241, 0.9654], ["Ba", 0.2388, 0.7689, 0.6458], ["Ba", 0.6929, 0.2252, 0.7483], ["O", 0.6588, 0.3432, 0.6055], ["Hf", 0.5079, 0.8079, 0.9444], ["O", 0.7466, 0.4315, 0.7803], ["Ba", 0.9892, 0.3494, 0.6416], ["O", 0.5388, 0.9345, 0.91], ["O", 0.1418, 0.5222, 0.8405], ["O", 0.6731, 0.676, 0.6579], ["O", 0.8257, 0.1536, 0.6054], ["Ba", 0.1414, 0.4972, 0.9273], ["O", 0.0431, 0.1146, 0.7535], ["Hf", 0.4179, 0.7705, 0.8811], ["Hf", 0.0894, 0.0293, 0.8458], ["O", 0.5118, 0.5214, 0.9679], ["O", 0.1767, 0.3289, 0.6081], ["O", 0.1958, 0.9415, 0.8223]]}, "structure_after_r2scan": {"lattice_angstrom": [[9.228, 5.328, 0.0], [-9.228, 5.328, 0.0], [0.0, 0.0, 47.949]], "sites_fractional": [["Si", 0.0018, 0.5038, 0.5739], ["Si", 0.1661, 0.8376, 0.573], ["Si", 0.9952, 0.9946, 0.5713], ["Si", 0.1622, 0.3263, 0.5735], ["Si", 0.3327, 0.6675, 0.5736], ["Si", 0.3331, 0.1653, 0.5714], ["Si", 0.4997, 0.5001, 0.5611], ["Si", 0.6654, 0.8368, 0.5719], ["Si", 0.5002, 0.0014, 0.572], ["Si", 0.6696, 0.3367, 0.5722], ["Si", 0.8327, 0.664, 0.5719], ["Si", 0.8321, 0.1656, 0.5719], ["C", 0.1678, 0.669, 0.5596], ["C", 0.3351, 0.0016, 0.5585], ["C", 0.1649, 0.1631, 0.5592], ["C", 0.3299, 0.4973, 0.5589], ["C", 0.4989, 0.8339, 0.5592], ["C", 0.5005, 0.3329, 0.5577], ["C", 0.667, 0.6694, 0.5583], ["C", 0.8318, 0.9995, 0.5581], ["C", 0.6665, 0.1683, 0.5588], ["C", 0.8342, 0.5003, 0.5589], ["C", 0.997, 0.8305, 0.5582], ["C", 0.0003, 0.334, 0.5598], ["Si", 0.1669, 0.6676, 0.5201], ["Si", 0.3333, 0.9996, 0.5194], ["Si", 0.1655, 0.1652, 0.5195], ["Si", 0.331, 0.4993, 0.5185], ["Si", 0.4995, 0.8341, 0.5196], ["Si", 0.5001, 0.3318, 0.518], ["Si", 0.6681, 0.6686, 0.5181], ["Si", 0.8328, 0.0002, 0.5191], ["Si", 0.667, 0.1671, 0.5195], ["Si", 0.8346, 0.5001, 0.5196], ["Si", 0.9998, 0.8323, 0.5193], ["Si", 0.9999, 0.3332, 0.52], ["C", 0.1667, 0.5, 0.506], ["C", 0.3333, 0.8333, 0.506], ["C", 0.1667, 1.0, 0.506], ["C", 0.3333, 0.3333, 0.506], ["C", 0.5, 0.6667, 0.506], ["C", 0.5, 0.1667, 0.506], ["C", 0.6667, 0.5, 0.506], ["C", 0.8333, 0.8333, 0.506], ["C", 0.6667, 1.0, 0.506], ["C", 0.8333, 0.3333, 0.506], ["C", 0.0, 0.6667, 0.506], ["C", 0.0, 0.1667, 0.506], ["Si", 0.1667, 0.5, 0.4665], ["Si", 0.3333, 0.8333, 0.4665], ["Si", 0.1667, 1.0, 0.4665], ["Si", 0.3333, 0.3333, 0.4665], ["Si", 0.5, 0.6667, 0.4665], ["Si", 0.5, 0.1667, 0.4665], ["Si", 0.6667, 0.5, 0.4665], ["Si", 0.8333, 0.8333, 0.4665], ["Si", 0.6667, 1.0, 0.4665], ["Si", 0.8333, 0.3333, 0.4665], ["Si", 0.0, 0.6667, 0.4665], ["Si", 0.0, 0.1667, 0.4665], ["C", 0.1667, 0.6667, 0.4534], ["C", 0.3333, 0.0, 0.4534], ["C", 0.1667, 0.1667, 0.4534], ["C", 0.3333, 0.5, 0.4534], ["C", 0.5, 0.8333, 0.4534], ["C", 0.5, 0.3333, 0.4534], ["C", 0.6667, 0.6667, 0.4534], ["C", 0.8333, 0.0, 0.4534], ["C", 0.6667, 0.1667, 0.4534], ["C", 0.8333, 0.5, 0.4534], ["C", 0.0, 0.8333, 0.4534], ["C", 0.0, 0.3333, 0.4534], ["Si", 0.1667, 0.6667, 0.414], ["Si", 0.3333, 0.0, 0.414], ["Si", 0.1667, 0.1667, 0.414], ["Si", 0.3333, 0.5, 0.414], ["Si", 0.5, 0.8333, 0.414], ["Si", 0.5, 0.3333, 0.414], ["Si", 0.6667, 0.6667, 0.414], ["Si", 0.8333, 0.0, 0.414], ["Si", 0.6667, 0.1667, 0.414], ["Si", 0.8333, 0.5, 0.414], ["Si", 0.0, 0.8333, 0.414], ["Si", 0.0, 0.3333, 0.414], ["C", 1.0, 0.5, 0.401], ["C", 0.1667, 0.8333, 0.401], ["C", 0.0, 0.0, 0.401], ["C", 0.1667, 0.3333, 0.401], ["C", 0.3333, 0.6667, 0.401], ["C", 0.3333, 0.1667, 0.401], ["C", 0.5, 0.5, 0.401], ["C", 0.6667, 0.8333, 0.401], ["C", 0.5, 1.0, 0.401], ["C", 0.6667, 0.3333, 0.401], ["C", 0.8333, 0.6667, 0.401], ["C", 0.8333, 0.1667, 0.401], ["Si", 1.0, 0.5, 0.3615], ["Si", 0.1667, 0.8333, 0.3615], ["Si", 0.0, 0.0, 0.3615], ["Si", 0.1667, 0.3333, 0.3615], ["Si", 0.3333, 0.6667, 0.3615], ["Si", 0.3333, 0.1667, 0.3615], ["Si", 0.5, 0.5, 0.3615], ["Si", 0.6667, 0.8333, 0.3615], ["Si", 0.5, 1.0, 0.3615], ["Si", 0.6667, 0.3333, 0.3615], ["Si", 0.8333, 0.6667, 0.3615], ["Si", 0.8333, 0.1667, 0.3615], ["C", 0.1667, 0.6667, 0.3483], ["C", 0.3333, 0.0, 0.3483], ["C", 0.1667, 0.1667, 0.3483], ["C", 0.3333, 0.5, 0.3483], ["C", 0.5, 0.8333, 0.3483], ["C", 0.5, 0.3333, 0.3483], ["C", 0.6667, 0.6667, 0.3483], ["C", 0.8333, 0.0, 0.3483], ["C", 0.6667, 0.1667, 0.3483], ["C", 0.8333, 0.5, 0.3483], ["C", 0.0, 0.8333, 0.3483], ["C", 0.0, 0.3333, 0.3483], ["H", 0.1667, 0.6667, 0.326], ["H", 0.3333, 0.0, 0.326], ["H", 0.1667, 0.1667, 0.326], ["H", 0.3333, 0.5, 0.326], ["H", 0.5, 0.8333, 0.326], ["H", 0.5, 0.3333, 0.326], ["H", 0.6667, 0.6667, 0.326], ["H", 0.8333, 0.0, 0.326], ["H", 0.6667, 0.1667, 0.326], ["H", 0.8333, 0.5, 0.326], ["H", 0.0, 0.8333, 0.326], ["H", 0.0, 0.3333, 0.326], ["Si", 0.9971, 0.501, 0.998], ["Si", 0.1653, 0.8279, 0.9985], ["Si", 0.0006, 0.9984, 0.9974], ["Si", 0.1692, 0.334, 0.9994], ["Si", 0.3298, 0.6648, 0.001], ["Si", 0.3326, 0.1634, 0.0002], ["Si", 0.4983, 0.5003, 0.0019], ["Si", 0.6711, 0.8355, 0.9997], ["Si", 0.4992, 0.9975, 0.9981], ["Si", 0.6626, 0.3317, 0.9995], ["Si", 0.8367, 0.6676, 0.0102], ["Si", 0.8339, 0.168, 0.9963], ["C", 0.1639, 0.6641, 0.0132], ["C", 0.3329, 0.9969, 0.0121], ["C", 0.1658, 0.1645, 0.0124], ["C", 0.3329, 0.5005, 0.014], ["C", 0.5018, 0.8326, 0.0126], ["C", 0.4977, 0.3322, 0.0136], ["C", 0.668, 0.668, 0.0137], ["C", 0.8355, 0.0017, 0.0115], ["C", 0.6661, 0.1655, 0.0115], ["C", 0.831, 0.4975, 0.0138], ["C", 0.0028, 0.8352, 0.0134], ["C", 0.9999, 0.3338, 0.0113], ["Si", 0.1662, 0.6658, 0.0522], ["Si", 0.3337, 0.9992, 0.0518], ["Si", 0.1659, 0.1663, 0.0518], ["Si", 0.3322, 0.4993, 0.0528], ["Si", 0.5007, 0.8342, 0.0521], ["Si", 0.4987, 0.3321, 0.0526], ["Si", 0.666, 0.6671, 0.0538], ["Si", 0.834, 0.0015, 0.0514], ["Si", 0.6662, 0.1657, 0.0514], ["Si", 0.8331, 0.4984, 0.0535], ["Si", 0.0018, 0.835, 0.0533], ["Si", 0.0002, 0.3333, 0.0513], ["C", 0.1667, 0.5, 0.0655], ["C", 0.3333, 0.8333, 0.0655], ["C", 0.1667, 1.0, 0.0655], ["C", 0.3333, 0.3333, 0.0655], ["C", 0.5, 0.6667, 0.0655], ["C", 0.5, 0.1667, 0.0655], ["C", 0.6667, 0.5, 0.0655], ["C", 0.8333, 0.8333, 0.0655], ["C", 0.6667, 1.0, 0.0655], ["C", 0.8333, 0.3333, 0.0655], ["C", 0.0, 0.6667, 0.0655], ["C", 0.0, 0.1667, 0.0655], ["Si", 0.1667, 0.5, 0.105], ["Si", 0.3333, 0.8333, 0.105], ["Si", 0.1667, 1.0, 0.105], ["Si", 0.3333, 0.3333, 0.105], ["Si", 0.5, 0.6667, 0.105], ["Si", 0.5, 0.1667, 0.105], ["Si", 0.6667, 0.5, 0.105], ["Si", 0.8333, 0.8333, 0.105], ["Si", 0.6667, 1.0, 0.105], ["Si", 0.8333, 0.3333, 0.105], ["Si", 0.0, 0.6667, 0.105], ["Si", 0.0, 0.1667, 0.105], ["C", 0.1667, 0.6667, 0.1182], ["C", 0.3333, 0.0, 0.1182], ["C", 0.1667, 0.1667, 0.1182], ["C", 0.3333, 0.5, 0.1182], ["C", 0.5, 0.8333, 0.1182], ["C", 0.5, 0.3333, 0.1182], ["C", 0.6667, 0.6667, 0.1182], ["C", 0.8333, 0.0, 0.1182], ["C", 0.6667, 0.1667, 0.1182], ["C", 0.8333, 0.5, 0.1182], ["C", 0.0, 0.8333, 0.1182], ["C", 0.0, 0.3333, 0.1182], ["Si", 0.1667, 0.6667, 0.1575], ["Si", 0.3333, 0.0, 0.1575], ["Si", 0.1667, 0.1667, 0.1575], ["Si", 0.3333, 0.5, 0.1575], ["Si", 0.5, 0.8333, 0.1575], ["Si", 0.5, 0.3333, 0.1575], ["Si", 0.6667, 0.6667, 0.1575], ["Si", 0.8333, 0.0, 0.1575], ["Si", 0.6667, 0.1667, 0.1575], ["Si", 0.8333, 0.5, 0.1575], ["Si", 0.0, 0.8333, 0.1575], ["Si", 0.0, 0.3333, 0.1575], ["C", 1.0, 0.5, 0.1705], ["C", 0.1667, 0.8333, 0.1705], ["C", 0.0, 0.0, 0.1705], ["C", 0.1667, 0.3333, 0.1705], ["C", 0.3333, 0.6667, 0.1705], ["C", 0.3333, 0.1667, 0.1705], ["C", 0.5, 0.5, 0.1705], ["C", 0.6667, 0.8333, 0.1705], ["C", 0.5, 1.0, 0.1705], ["C", 0.6667, 0.3333, 0.1705], ["C", 0.8333, 0.6667, 0.1705], ["C", 0.8333, 0.1667, 0.1705], ["Si", 1.0, 0.5, 0.21], ["Si", 0.1667, 0.8333, 0.21], ["Si", 0.0, 0.0, 0.21], ["Si", 0.1667, 0.3333, 0.21], ["Si", 0.3333, 0.6667, 0.21], ["Si", 0.3333, 0.1667, 0.21], ["Si", 0.5, 0.5, 0.21], ["Si", 0.6667, 0.8333, 0.21], ["Si", 0.5, 1.0, 0.21], ["Si", 0.6667, 0.3333, 0.21], ["Si", 0.8333, 0.6667, 0.21], ["Si", 0.8333, 0.1667, 0.21], ["C", 0.1667, 0.6667, 0.2232], ["C", 0.3333, 0.0, 0.2232], ["C", 0.1667, 0.1667, 0.2232], ["C", 0.3333, 0.5, 0.2232], ["C", 0.5, 0.8333, 0.2232], ["C", 0.5, 0.3333, 0.2232], ["C", 0.6667, 0.6667, 0.2232], ["C", 0.8333, 0.0, 0.2232], ["C", 0.6667, 0.1667, 0.2232], ["C", 0.8333, 0.5, 0.2232], ["C", 0.0, 0.8333, 0.2232], ["C", 0.0, 0.3333, 0.2232], ["H", 0.1667, 0.6667, 0.2455], ["H", 0.3333, 0.0, 0.2455], ["H", 0.1667, 0.1667, 0.2455], ["H", 0.3333, 0.5, 0.2455], ["H", 0.5, 0.8333, 0.2455], ["H", 0.5, 0.3333, 0.2455], ["H", 0.6667, 0.6667, 0.2455], ["H", 0.8333, 0.0, 0.2455], ["H", 0.6667, 0.1667, 0.2455], ["H", 0.8333, 0.5, 0.2455], ["H", 0.0, 0.8333, 0.2455], ["H", 0.0, 0.3333, 0.2455], ["O", 0.0436, 0.561, 0.6817], ["O", 0.4345, 0.0496, 0.7265], ["Hf", 0.5303, 0.7036, 0.6792], ["Ba", 0.2323, 0.0143, 0.7613], ["O", 0.9681, 0.4242, 0.7389], ["O", 0.2252, 0.2538, 0.9144], ["Ba", 0.3205, 0.4699, 0.8125], ["O", 0.6841, 0.1815, 0.6521], ["Hf", 0.9709, 0.3317, 0.8484], ["O", 0.002, 0.9829, 0.9641], ["O", 0.4644, 0.6526, 0.8566], ["O", 0.9068, 0.9558, 0.8146], ["O", 0.8322, 0.991, 0.6552], ["O", 0.4214, 0.6437, 0.9157], ["Hf", 0.3685, 0.3394, 0.9442], ["Ba", 0.0764, 0.7098, 0.8559], ["Ba", 0.626, 0.5474, 0.7476], ["O", 0.9479, 0.8782, 0.8706], ["Hf", 0.419, 0.1705, 0.6962], ["O", 0.5145, 0.8553, 0.6599], ["O", 0.5381, 0.3891, 0.9187], ["Ba", 0.4576, 0.8144, 0.7481], ["Ba", 0.1969, 0.3712, 0.7249], ["O", 0.5842, 0.3498, 0.714], ["O", 0.1682, 0.8612, 0.6057], ["O", 0.0999, 0.2289, 0.8452], ["O", 0.9166, 0.2581, 0.8062], ["O", 0.0013, 0.5096, 0.6074], ["Ba", 0.4339, 0.4826, 0.6249], ["Ba", 0.7118, 0.7382, 0.841], ["O", 0.2186, 0.7273, 0.8971], ["O", 0.4958, 0.9803, 0.9636], ["Ba", 0.1637, 0.0956, 0.6436], ["O", 0.5102, 0.0087, 0.6069], ["Ba", 0.4067, 0.3669, 0.8743], ["O", 0.7192, 0.9984, 0.7665], ["O", 0.9746, 0.5069, 0.9651], ["Ba", 0.012, 0.5309, 0.7881], ["O", 0.1933, 0.3429, 0.9657], ["Ba", 0.7571, 0.5901, 0.9452], ["O", 0.3638, 0.0379, 0.6612], ["Ba", 0.9083, 0.9139, 0.7051], ["Hf", 0.6741, 0.0039, 0.6347], ["O", 0.3565, 0.1832, 0.6053], ["O", 0.3658, 0.5406, 0.7627], ["Ba", 0.7692, 0.5016, 0.6671], ["O", 0.9228, 0.2971, 0.8887], ["O", 0.5527, 0.2289, 0.8546], ["Hf", 0.5115, 0.1792, 0.6323], ["O", 0.4923, 0.316, 0.6583], ["O", 0.5667, 0.4762, 0.8239], ["Ba", 0.6702, 0.2084, 0.924], ["Hf", 0.3878, 0.0536, 0.8372], ["O", 0.81, 0.661, 0.6055], ["O", 0.4915, 0.1585, 0.8008], ["O", 0.2309, 0.1503, 0.7055], ["O", 0.3407, 0.6546, 0.6067], ["O", 0.9736, 0.8275, 0.6596], ["O", 0.2607, 0.0799, 0.8658], ["Ba", 0.9512, 0.0954, 0.9239], ["O", 0.9782, 0.9799, 0.6051], ["O", 0.3291, 0.668, 0.967], ["Hf", 0.024, 0.6085, 0.7201], ["O", 0.8512, 0.4389, 0.8381], ["O", 0.6182, 0.7564, 0.7161], ["O", 0.6641, 0.3479, 0.9664], ["O", 0.3448, 0.5277, 0.6777], ["O", 0.385, 0.8771, 0.849], ["O", 0.8742, 0.6632, 0.7201], ["Hf", 0.8382, 0.8203, 0.6317], ["O", 0.67, 0.8397, 0.6065], ["Hf", 0.6523, 0.3533, 0.8191], ["O", 0.1729, 0.7428, 0.7469], ["Ba", 0.2276, 0.9642, 0.9258], ["O", 0.1519, 0.8181, 0.9655], ["Hf", 0.9011, 0.0876, 0.7862], ["O", 0.8326, 0.1666, 0.9625], ["O", 0.3411, 0.1687, 0.9655], ["O", 0.6691, 0.8203, 0.9649], ["Ba", 0.2322, 0.7562, 0.644], ["Ba", 0.6877, 0.2247, 0.7485], ["O", 0.6546, 0.3389, 0.6058], ["Hf", 0.5001, 0.8041, 0.9444], ["O", 0.7463, 0.4371, 0.7819], ["Ba", 0.9952, 0.3459, 0.6414], ["O", 0.5495, 0.9265, 0.9079], ["O", 0.1388, 0.5173, 0.8405], ["O", 0.6606, 0.6682, 0.656], ["O", 0.8226, 0.1517, 0.6057], ["Ba", 0.1301, 0.4921, 0.9284], ["O", 0.0578, 0.1344, 0.76], ["Hf", 0.4105, 0.7649, 0.882], ["Hf", 0.0758, 0.0305, 0.8443], ["O", 0.5078, 0.5152, 0.968], ["O", 0.1703, 0.321, 0.6073], ["O", 0.1812, 0.9603, 0.8175]]}, "definitions": "The barrier for holes is the channel's valence edge less the insulator's, and that for electrons is the insulator's conduction edge less the channel's. By our own rule, the glass's valence edge passes over one filled level for every 20 anions, which in oxides usually puts it 0.2 to 0.7 eV under the highest, and with nitrogen can put it further. Its conduction edge passes over up to as many empty levels that are spread over fewer than ten atoms.", "run_times": ["r²SCAN and HSE06 on the channel's crystal (8 atoms): 8 s on 16 vCPUs (Intel Xeon).", "melt, quench and vibrations of the glass with PET-MAD, 6 runs (96 atoms): 1,616 to 1,726 s each on 4 vCPUs (AMD EPYC).", "r²SCAN relaxation of the glass in the DFT code, 6 runs (96 atoms): 256 to 1,363 s each on 16 vCPUs (AMD EPYC, Intel Xeon).", "levels of the glass in the DFT code, once with HSE06 and twice with dielectric-dependent PBE0, 6 runs (96 atoms): 517 to 951 s each on 16 vCPUs (AMD EPYC).", "melt and quench of the insulator on the channel with PET-MAD, 10 runs (264 atoms): 1,079 to 1,382 s each on 16 vCPUs (AMD EPYC).", "r²SCAN relaxation of the stack in the DFT code, 10 runs (360 atoms): 238 to 875 s each on 16 vCPUs (Intel Xeon)."]}